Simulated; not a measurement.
{"formula": "Zr2Pt5Si3", "space_group": "Cmc2_1", "property": "Bader charges", "method": {"name": "r²SCAN, with Bader's analysis of the density", "program": "our DFT code", "known_error": "In our tests on over 100 crystals, our DFT code's and VASP's mean charges of an element differed by 0.01 e in the median, and by about 0.3 e at most, in perchlorates, where our DFT code's match a calculation with all the electrons."}, "notes": ["Sites are numbered by element in the order of the structure's list, and are given only where an element's atoms differ by 0.05 e or more.", "A Bader charge is not an oxidation state: in a salt it's usually smaller, and in an alloy it also counts how the atoms share the space.", "Our own script averages the atoms' charges, and gives any maximum of the density on a bond between two like atoms of a non-metal or metalloid to those atoms.", "Electrons between the atoms, as in an electride, count as an atom's unless the density has a maximum there.", "The values leave out spin–orbit coupling."], "structure": {"cell": {"a": 4.118, "b": 23.054, "c": 6.705}, "sites": [["Zr", "4a", 0, 0.0214, 0], ["Zr", "4a", 0, 0.3252, 0.0215], ["Pt", "4a", 0, 0.1078, 0.3138], ["Pt", "4a", 0, 0.1937, 0.8595], ["Pt", "4a", 0, 0.2258, 0.2748], ["Pt", "4a", 0, 0.3809, 0.5268], ["Pt", "4a", 0, 0.4503, 0.1928], ["Si", "4a", 0, 0.1041, 0.6795], ["Si", "4a", 0, 0.2768, 0.5822], ["Si", "4a", 0, 0.4495, 0.8087]], "relaxed_in": "r²SCAN", "starting_structure": "a calculated one from the Alexandria database"}, "values": {"mean_charges_e": {"Zr": 1.82, "Pt": -1.32, "Si": 0.98}, "charges_of_unlike_sites_e": {"Pt1": -1.38, "Pt2": -0.93, "Pt3": -1.55, "Pt4": -0.85, "Pt5": -1.87, "Si1": 0.86, "Si2": 1.31, "Si3": 0.78}, "mean_basin_volumes_Å3": {"Zr": 13.0, "Pt": 20.4, "Si": 10.4}}, "ground_state": {"method": "r²SCAN", "program": "our DFT code", "energy_above_hull_meV_per_atom": 57, "magnetic_order": "none"}, "run_times": {"this_property": ["Our DFT code, r²SCAN single point with Bader charges (20 atoms, 336 k-points): 28 s on 16 vCPUs (AMD EPYC)."]}}